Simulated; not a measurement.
{"formula": "Ba3PbCl4F4", "space_group": "P4mm", "property": "orbital make-up of the electronic states", "method": {"name": "r²SCAN, with Löwdin's projections of the states", "program": "our DFT code", "known_error": "In our tests on 61 crystals, our DFT code and VASP agreed within 0.05 eV on a centre and 1 point on a share nine times in ten, but another choice of orbitals often changes a share by 10 to 60% of itself, and typically moves a centre by 0.1 eV, or by 0.3 for an early metal's d and 0.7 for a metal's p."}, "notes": ["Our DFT code projects the states on free atoms' orbitals, made orthogonal by Löwdin's method, and our own script averages over energy, so counts and shares are approximate.", "A shell's centre is the mean energy of the middle 80% of its filled states, over all its element's atoms, and its marks are the means around their 10% and 90% points. Its count includes its share of the bonds, so a formally empty shell has one too.", "What a shell has below the lowest energy that is counted, as in the 2s bands of N, O and F, is left out, so its count can be short.", "Energies are from the valence-band top, and states are counted down to −12 eV, or −17 for Ba 5p and Pb 6s. A shell may have gaps between its marks, so its centre is a mean and needn't be a level. Weight in a distant band can pull a mark far out, and the centre too.", "The shares of the highest filled and the lowest empty state are means over any states that are degenerate with them. Those within 0.3 eV can differ, since a flatter band nearby can outweigh that state.", "The rest of the states lies in shells that aren't named, such as most elements' outer s, or in no orbital, as between the atoms. Most metals' empty p shells aren't projected on, so their neighbours' counts and shares take in part of that weight.", "The empty d shell of Ba is projected on for the shares, and not for the counts.", "The d shell of Ba is wide enough to take in part of the neighbours' states, so its weight in the filled states can be too high.", "These states are calculated without spin–orbit coupling, which would split Ba 5p and Pb 6p.", "The remaining notes are on the crystal's structure and ground state.", "Without spin–orbit coupling, the gap in r²SCAN of a halide of Tl or Pb is typically about 10% too narrow.", "With spin–orbit coupling a gap in r²SCAN is usually too narrow, so it needn't be nearer the real one than the gap without."], "structure": {"cell": {"a": 4.34, "c": 14.426}, "sites": [["Ba", "1a", 0, 0, 0], ["Ba", "1a", 0, 0, 0.4894], ["Ba", "1b", 0.5, 0.5, 0.6989], ["Pb", "1b", 0.5, 0.5, 0.1991], ["Cl", "1a", 0, 0, 0.2676], ["Cl", "1a", 0, 0, 0.7752], ["Cl", "1b", 0.5, 0.5, 0.4143], ["Cl", "1b", 0.5, 0.5, 0.9255], ["F", "2c", 0.5, 0, 0.1039], ["F", "2c", 0.5, 0, 0.5947]], "relaxed_in": "r²SCAN", "starting_structure": "a calculated one, made by putting other elements into a structure from the Materials Project or the Crystallography Open Database and relaxing it with the learned potential PET-OMat"}, "values": {"filled_shells": {"Ba 5p": {"electrons_per_atom": 6.0, "centre_eV": -9.89, "lower_mark_eV": -10.1, "upper_mark_eV": -9.0}, "Pb 6s": {"electrons_per_atom": 1.9, "centre_eV": -5.09, "lower_mark_eV": -6.3, "upper_mark_eV": -0.3}, "Pb 6p": {"electrons_per_atom": 0.8, "centre_eV": -2.5, "lower_mark_eV": -3.2, "upper_mark_eV": -0.7}, "Cl 3p": {"electrons_per_atom": 5.7, "centre_eV": -0.87, "lower_mark_eV": -1.9, "upper_mark_eV": -0.3}, "F 2p": {"electrons_per_atom": 5.8, "centre_eV": -2.43, "lower_mark_eV": -3.4, "upper_mark_eV": -1.6}}, "shares_within_0.3_eV_of_the_valence_band_top_percent": {"Cl 3p": 75, "Pb 6s": 13, "F 2p": 9, "Ba 5d": 1, "Pb 6p": 1, "the rest": 1}, "shares_within_0.3_eV_of_the_conduction_band_bottom_percent": {"Pb 6p": 74, "Cl 3p": 5, "Ba 5d": 4, "F 2p": 3, "the rest": 14}, "shares_of_the_highest_filled_state_percent": {"Cl 3p": 69, "Pb 6s": 18, "F 2p": 11, "Ba 5d": 1, "the rest": 1}, "shares_of_the_lowest_empty_state_percent": {"Pb 6p": 76, "Cl 3p": 5, "Ba 5d": 3, "the rest": 16}}, "ground_state": {"method": "r²SCAN", "program": "our DFT code", "energy_above_hull_meV_per_atom": 9, "magnetic_order": "none"}, "notes_on_the_results": {"notes": ["The highest energy at which Ba 5p holds most of the states is −9.58 eV, and the next band begins 3.20 eV above that."]}, "run_times": {"this_property": ["Our DFT code, r²SCAN single point with density of states, 2 runs (12 atoms, 108 k-points, 676-point k-mesh for the density of states): 17 to 20 s each on 16 vCPUs (AMD EPYC).", "Of these, the runs added for the analysis of the shells (methods run: r²SCAN) used 5.3 vCPU-minutes.", "Of these, the runs added for the analysis of the band edges (methods run: r²SCAN) used 4.5 vCPU-minutes.", "A calculation may also rest on runs that weren't added for it."]}}